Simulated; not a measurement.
{"formula": "K2YPuSe4", "space_group": "P2/m", "property": "magnetic ordering temperature, exchange couplings and magnons", "method": {"name": "r²SCAN+rVV10 fit to collinear orders' energies, with a classical Monte Carlo", "program": "The DFT code and UppASD 6.0.2", "known_error": "Our tests had too few crystals with such spins to give its error."}, "notes": ["These values belong to the calculated collinear order, which may well not be the real one, and another order would have others.", "The couplings are from the energies of collinear orders, with the relaxed crystal held. 16 runs were made, in cells of up to 32 atoms. The k-meshes have 20 to 48 points.", "The Curie–Weiss temperature is much rougher than an ordering temperature, and can have the wrong sign where couplings compete.", "With the same couplings, quantum spins S would have mean-field and Curie–Weiss temperatures (S + 1)/S times as large as these classical ones.", "The remaining notes are on the crystal's structure and ground state.", "A partly filled 5f shell has several states in r²SCAN, and a calculation can end in one that is up to 0.1 eV per atom above the lowest, with another gap and another ranking of the magnetic orders.", "r²SCAN puts the filled 5f levels of plutonium too high and the empty ones too low, so the real gap may be much wider than r²SCAN's.", "r²SCAN+rVV10 can choose the wrong magnetic order, or give one to a crystal that really has none."], "caution": "Some of these results are doubtful; see the notes after them.", "structure": {"cell": {"a": 7.321, "b": 4.252, "c": 7.918, "beta": 108.02}, "sites": [["K", "1a", 0, 0, 0], ["K", "1e", 0.5, 0.5, 0], ["Y", "1f", 0, 0.5, 0.5], ["Pu", "1g", 0.5, 0, 0.5], ["Se", "2m", 0.2318, 0, 0.7085], ["Se", "2n", 0.2588, 0.5, 0.2903]], "relaxed_in": "r²SCAN+rVV10", "starting_structure": "a calculated one from the Alexandria database"}, "values": {"curie_temperature_K": null}, "ground_state": {"method": "r²SCAN+rVV10", "program": "dft", "energy_above_hull_meV_per_atom": 3, "magnetic_order": "ferromagnetic", "kind_of_order_is_decided_in_this_method": false}, "notes_on_the_results": {"notes": ["The fit is too poor for any of the figures below to be given as a value. Such a misfit comes from couplings of more than two spins, from orbitals that are filled differently in different orders, or from longer couplings than could be fitted.", "They are fitted to E = −Σ J e·e over pairs of unit vectors, so a positive J favours parallel spins. There are 5 couplings, out to 8.5 Å, which take in those of longer bonds. Of the couplings, 4 are too small to tell from none, and taken as none. The fit misses the energies by 2.5 meV per spin, where those energies span 9.3 meV per spin. The spins are Pu 5.0 μB, by the orders' net moments. Spin–orbit coupling is left out, and the functional describes the f moments of Pu badly, so what follows may be far from the truth.", "The chief couplings in meV, each with the first atom's number of such neighbours: Pu–Pu −1.10 (2 at 7.92 Å).", "All of one atom's couplings add up to: Pu −2.20 meV.", "Cooled in UppASD, the model ends in a spiral or canted state, 2.2 meV per spin below this order. In that state the Pu–Pu pairs at 7.92 Å that are parallel in this order have a mean cosine of −1.00. The gain is under twice what the fit misses its own energies by, so it doesn't show which state is really lower.", "In a classical Monte Carlo (UppASD) it is disordered even at a twenty-fifth of the 8.5 K of mean field, so no ordering temperature or magnons are given. Its couplings of over a twentieth of the strongest join the spins only into chains. The Curie–Weiss temperature is −8.5 K for these classical spins.", "The remaining notes are on the crystal's structure and ground state.", "The ground state's moments on plutonium are the spins alone, without the orbital moments that spin–orbit coupling brings. The real moments on plutonium, and their order, may be quite different, or they may vanish.", "The magnetic order is undecided, since the lowest states are too close to rank with confidence."]}, "run_times": {"this_property": ["r²SCAN+rVV10 single point, 16 runs (spin-polarised): from 50 s (16 atoms, 40 k-points) to 3.4 min (32 atoms, 20 k-points) on 16 vCPUs (Intel Xeon), summing to 26 min.", "UppASD, classical Heisenberg Monte Carlo temperature scan with the model's ground state (1 spin and 1 coupling per cell, supercells of some thousands of spins): 20 s on 16 vCPUs (Intel Xeon).", "Together these used 7.0 vCPU-hours."]}}